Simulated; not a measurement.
{"formula": "SrCaBiSbO6", "space_group": "P222", "property": "band gap", "method": {"name": "HSE06, without phonons or spin–orbit coupling, but for the values that name the coupling", "program": "dft", "known_error": "In our tests on 56 compounds of Tl, Pb or Bi, HSE06 without spin–orbit coupling missed the measured gap by 0.5 eV on average, and was usually too wide."}, "notes": ["The change that spin–orbit coupling makes to the gap is from HSE06 made self-consistent with it.", "HSE06's band edges weren't searched for again with the coupling, so its gap with that may really be narrower.", "In our tests on 16 gaps under 4 eV, HSE06 with the coupling was 0.2 eV narrower than measured on average, and it can be 1 eV narrower in an ionic crystal.", "Coordinates of k are in the reciprocal axes of the conventional cell."], "caution": "The crystal's structure or ground state is in some doubt; see the notes after the results.", "values": {"band_gap_eV": 3.21, "gap_type": "indirect", "valence_top_at": "Γ", "conduction_bottom_at": "zone-boundary point k = (0.5, 0.5, 0.5)", "least_direct_gap_eV": 3.81, "least_direct_gap_at": "zone-boundary point k = (0.5, 0.5, 0.5)", "band_gap_with_spin_orbit_eV": 2.79, "least_direct_gap_with_spin_orbit_eV": 3.31}, "structure": {"cell": {"a": 8.337, "b": 8.335, "c": 8.292}, "sites": [["Sr", "1a", 0, 0, 0], ["Sr", "1b", 0.5, 0, 0], ["Sr", "1d", 0, 0, 0.5], ["Sr", "1h", 0.5, 0.5, 0.5], ["Ca", "1c", 0, 0.5, 0], ["Ca", "1e", 0.5, 0.5, 0], ["Ca", "1f", 0.5, 0, 0.5], ["Ca", "1g", 0, 0.5, 0.5], ["Bi", "4u", 0.2501, 0.2544, 0.7489], ["Sb", "4u", 0.2487, 0.2557, 0.2508], ["O", "4u", 0.0174, 0.2273, 0.3042], ["O", "4u", 0.2224, 0.4846, 0.3172], ["O", "4u", 0.3098, 0.2023, 0.4783], ["O", "4u", 0.1927, 0.3051, 0.022], ["O", "4u", 0.2662, 0.0251, 0.1939], ["O", "4u", 0.4777, 0.2971, 0.1966]], "relaxed_in": "r²SCAN", "starting_structure": "a calculated one from the Materials Project"}, "ground_state": {"method": "r²SCAN", "program": "dft", "energy_above_hull_meV_per_atom": 69, "band_gap_eV": 2.6, "band_gap_with_spin_orbit_eV": 2.23, "magnetic_order": "none"}, "notes_on_the_results": {"notes": ["The remaining notes are on the crystal's structure and ground state.", "The crystal's relaxation moved far from the starting structure.", "Learned potentials relaxed some other structures of this formula and put them higher, and DFT didn't calculate them, so one may still be lower.", "The ground state's band edges weren't searched for again with spin–orbit coupling, so its gap with that may be too wide."]}, "run_times": {"this_property": ["HSE06 single point with band energies (40 atoms, 3×3×3 k-mesh, bands at 7 k-points): 2.6 min on 32 vCPUs (Intel Xeon).", "HSE06 single point with band energies (40 atoms, 8 k-points, bands at 1 k-point): 47 s on 16 vCPUs (Intel Xeon).", "HSE06+SOC single point with band energies (40 atoms, 8 k-points, bands at 1 k-point): 4.7 min on 32 vCPUs (Intel Xeon).", "Together these used 4.1 vCPU-hours."]}}